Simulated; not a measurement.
{"material": "amorphous SiO₂/largely crystalline HfO₂ with an oxide layer of 50% W and 50% Zr", "family": "dipole layers between amorphous silica and largely crystalline hafnia", "design": {"dopant": "W", "codopant": "Zr", "share": 50}, "added_cations_1e14_per_cm2": {"W": 3.63, "Zr": 3.63}, "method": "Learned potentials made this structure. NEP89 quenched the two films, and PET-MAD relaxed them, and then, with every mass set to 25 u, melted the middle of the stack at 5000 K, held it at 3200 K for 4.5 ps, cooled it to 1400 K in 9 ps and then to 100 K, and relaxed it. r²SCAN at 500 eV (PAW, Γ point, dipole correction) then relaxed it for up to 12 steps, towards 0.12 eV/Å. Atoms tagged 0 stayed where the potentials put them, and those tagged 2 moved as one body. The undoped stacks' and crystalline oxides' values were calculated beforehand in the DFT code, with the same PAW files. A threshold shift is the vacuum step of a blank, which is the same stack with a layer of HfO₂, less this stack's.", "check_against_measurements": "This method missed its check: for six elements, differences between mean shifts were 0.32 V off, where 0.25 was allowed and predicting no change gives 0.44. That supports a large change's direction, and not its size. The other quantities are unchecked. No measured shift was compared for W. No measured shift was compared for Zr.", "limits": "There is no silicon channel, gate metal or fixed charge, and the layer was put at the interface by hand. The potentials have no explicit long-range electrostatics. PET-MAD's energies favour large dipoles more than r²SCAN's do, so it probably exaggerates differences between layers. The slab's free faces can set its gap. The melt's height is fixed by an assumed volume for each oxide, which the added thickness mostly repeats.", "note": "This is one small glass. Its step scatters from glass to glass by 0.6 to 1.2 V, depending on the layer, so only the mean of many is a prediction. A state's shares are as the DFT code divides it among the atoms, and another division would give other shares.", "zero_of_the_shifts": "The blank only adds HfO₂ to HfO₂, which should shift nothing, yet its vacuum step lies 0.26 ± 0.05 V from that of the stack with no layer, for an unknown cause. So the zero of these shifts is unsure by about that much, and those from the blank were mostly more negative than the measured ones. This layer's mean shift is negative from the blank and positive from the stack with no layer, so the calculation doesn't show which way it moves a threshold.", "threshold_shift_of_all_cells_V": {"mean": -0.053, "standard_error": 0.065, "cells": 128, "mean_from_the_stack_with_no_layer": 0.211}, "r2SCAN": {"vacuum_step_hafnia_less_silica_eV": -1.406, "slab_gap_eV": 2.254, "highest_filled_state_shares": {"O": 0.94, "Si": 0.04, "Hf": 0.0, "Zr": 0.01, "W": 0.01}, "lowest_empty_state_shares": {"O": 0.38, "Si": 0.01, "Hf": 0.03, "Zr": 0.05, "W": 0.54}, "threshold_shift_V": -0.423, "largest_force_left_eV_per_angstrom": 0.103, "dopants": {"W": {"effective_coordination_number": 4.84, "oxygen_bond_angstrom": 1.857, "share_of_its_oxygens_on_Si": 0.05, "share_of_its_oxygens_on_Hf": 0.5}, "Zr": {"effective_coordination_number": 4.61, "oxygen_bond_angstrom": 2.047, "share_of_its_oxygens_on_Si": 0.15, "share_of_its_oxygens_on_Hf": 0.55}}, "Si_O_Si_bridges": 46, "oxygens_on_one_Si": 4, "O_O_bonds": 0}, "structure_from_the_learned_potentials": {"cell_angstrom": [10.5, 10.5, 30.0], "elements": "O O Si O O Si O O O O Si Si O Si O O Si Si Si O Si O O O Si Si O O O O Si Si O O O O Si O O O O O Si O Si Si O Si O O O O Si O O O O O O O O Si O Si Si Si O O Si O O O O O Hf O O O O O O Hf Hf Hf Hf O Hf Hf O O O O O O O Hf O Hf O O O O O O Hf O Hf Hf O O Hf O Hf O O O O O Hf Hf Hf O O Hf O O O Hf O O O Hf Hf O O Hf O O O O Hf Hf O O O O O O O Zr W O Zr O Zr O O O O O O O W O Zr O O O W O O W", "tags": "1001110011011110011100101001010001101000000101000011000101100111111101012112212121111221111122222121122112221122212211111111222211122122121122221111111111111111111111111111", "positions_angstrom": [[9.512, 9.37, 12.268], [4.109, 6.675, 7.55], [1.584, 4.051, 8.073], [9.792, 4.136, 15.513], [7.66, 5.146, 11.013], [1.106, 4.154, 11.075], [2.352, 7.379, 5.797], [8.678, 5.124, 7.69], [3.984, 1.764, 10.352], [9.053, 2.67, 9.601], [1.629, 8.667, 6.517], [9.041, 5.962, 11.765], [0.005, 6.872, 12.302], [1.234, 9.484, 9.383], [6.8, 9.042, 12.187], [1.655, 8.47, 8.143], [7.398, 9.168, 8.606], [3.028, 9.295, 13.727], [8.217, 8.852, 11.407], [4.382, 3.002, 12.625], [3.836, 0.393, 6.375], [2.869, 3.189, 7.605], [0.328, 7.367, 14.84], [0.127, 3.354, 7.909], [3.846, 4.534, 12.637], [7.943, 5.652, 6.326], [7.91, 9.407, 5.506], [0.641, 8.549, 10.491], [6.96, 10.434, 7.686], [4.266, 9.395, 12.699], [5.672, 6.67, 7.97], [6.789, 10.482, 6.065], [5.194, 10.15, 5.825], [2.546, 10.192, 9.917], [3.08, 0.075, 14.723], [5.534, 3.272, 6.731], [0.361, 8.401, 12.1], [0.074, 8.82, 6.029], [6.182, 8.06, 8.665], [6.534, 6.389, 6.638], [7.602, 4.289, 5.454], [2.514, 9.981, 6.123], [3.943, 3.288, 6.376], [5.081, 9.905, 10.224], [9.007, 8.393, 6.232], [5.511, 9.93, 11.818], [3.984, 0.674, 7.98], [2.973, 6.073, 6.544], [8.116, 2.613, 7.357], [3.692, 1.853, 5.621], [0.886, 2.462, 10.848], [1.743, 4.467, 9.615], [9.042, 3.619, 8.205], [3.614, 4.779, 5.722], [7.008, 1.477, 5.421], [4.884, 5.332, 11.598], [8.846, 6.849, 5.679], [2.279, 4.53, 12.124], [10.13, 4.759, 11.214], [8.65, 8.45, 7.83], [5.913, 5.393, 8.938], [3.948, 0.37, 9.564], [0.184, 0.363, 9.205], [10.381, 1.802, 9.83], [5.119, 2.266, 11.401], [6.159, 4.893, 10.553], [8.48, 7.344, 10.972], [6.036, 3.258, 10.529], [7.038, 2.917, 6.191], [7.97, 9.7, 10.015], [1.665, 5.462, 7.295], [5.872, 0.996, 12.066], [0.286, 6.038, 24.573], [8.516, 5.775, 13.315], [2.441, 4.3, 20.381], [7.926, 7.779, 22.564], [5.206, 0.783, 22.759], [1.27, 5.98, 20.494], [7.97, 2.527, 24.518], [3.725, 9.506, 20.717], [0.281, 2.538, 24.578], [4.921, 9.452, 18.924], [2.25, 7.849, 20.461], [10.177, 6.162, 19.072], [4.964, 6.043, 19.169], [0.279, 9.54, 24.579], [6.678, 4.278, 24.146], [7.452, 7.738, 20.6], [8.905, 9.486, 21.026], [0.579, 0.967, 19.167], [7.378, 6.329, 16.174], [3.442, 7.646, 18.769], [7.926, 4.276, 22.561], [7.97, 9.524, 24.524], [5.205, 4.283, 22.756], [1.428, 7.789, 24.15], [10.456, 0.786, 22.762], [2.348, 0.823, 20.388], [2.676, 7.794, 22.563], [9.167, 2.652, 20.805], [6.541, 2.646, 20.561], [7.926, 0.775, 22.566], [5.205, 7.786, 22.758], [8.451, 0.603, 19.148], [5.176, 2.733, 18.84], [10.454, 7.788, 22.763], [4.09, 2.534, 23.045], [6.677, 7.779, 24.149], [6.4, 6.034, 20.758], [3.817, 4.884, 14.244], [1.426, 0.788, 24.153], [7.975, 6.023, 24.519], [9.341, 2.533, 23.047], [8.694, 7.799, 19.077], [5.529, 2.532, 24.573], [2.722, 9.54, 24.523], [6.21, 4.485, 18.846], [1.253, 2.641, 20.659], [7.604, 4.368, 20.439], [7.778, 7.951, 17.227], [10.101, 9.647, 19.431], [3.661, 4.409, 18.699], [0.705, 7.95, 19.143], [7.191, 0.697, 20.616], [2.677, 4.286, 22.56], [2.727, 6.038, 24.514], [2.724, 2.541, 24.522], [9.343, 6.032, 23.047], [1.216, 9.655, 20.8], [8.606, 8.447, 15.364], [3.785, 6.026, 20.866], [9.339, 9.535, 23.05], [6.675, 0.778, 24.15], [6.31, 9.375, 20.65], [5.533, 6.032, 24.57], [4.094, 6.035, 23.041], [9.024, 6.065, 20.901], [10.455, 4.283, 22.762], [0.911, 4.167, 18.777], [3.778, 2.533, 20.692], [1.431, 4.286, 24.148], [4.089, 9.536, 23.049], [5.528, 9.531, 24.576], [2.676, 0.792, 22.567], [9.651, 2.273, 17.626], [3.278, 7.99, 14.776], [5.561, 0.779, 19.324], [4.011, 2.656, 16.759], [4.618, 6.29, 16.895], [7.889, 0.914, 17.178], [10.394, 8.798, 15.828], [9.542, 9.576, 17.408], [2.95, 0.975, 16.5], [1.395, 2.15, 16.129], [3.613, 4.684, 16.213], [0.151, 2.422, 13.596], [0.323, 10.289, 15.054], [2.191, 6.027, 16.525], [9.003, 4.36, 18.994], [6.567, 2.257, 17.464], [4.232, 9.193, 16.939], [1.667, 9.008, 12.894], [10.265, 2.779, 19.252], [6.139, 7.673, 18.744], [9.058, 6.071, 15.16], [3.152, 0.496, 18.498], [8.704, 1.448, 15.354], [9.779, 6.775, 17.143], [10.242, 2.416, 15.247], [1.646, 8.673, 16.825], [6.764, 9.736, 17.331], [3.18, 7.695, 16.596]]}, "structure_after_r2SCAN": {"cell_angstrom": [10.5, 10.5, 30.0], "elements": "O O Si O O Si O O O O Si Si O Si O O Si Si Si O Si O O O Si Si O O O O Si Si O O O O Si O O O O O Si O Si Si O Si O O O O Si O O O O O O O O Si O Si Si Si O O Si O O O O O Hf O O O O O O Hf Hf Hf Hf O Hf Hf O O O O O O O Hf O Hf O O O O O O Hf O Hf Hf O O Hf O Hf O O O O O Hf Hf Hf O O Hf O O O Hf O O O Hf Hf O O Hf O O O O Hf Hf O O O O O O O Zr W O Zr O Zr O O O O O O O W O Zr O O O W O O W", "tags": "1001110011011110011100101001010001101000000101000011000101100111111101012112212121111221111122222121122112221122212211111111222211122122121122221111111111111111111111111111", "positions_angstrom": [[9.372, 9.287, 12.26], [4.109, 6.675, 7.55], [1.584, 4.051, 8.073], [9.581, 4.412, 15.403], [7.652, 5.077, 10.926], [1.067, 4.129, 11.045], [2.352, 7.379, 5.797], [8.678, 5.124, 7.69], [3.908, 1.767, 10.392], [9.034, 2.676, 9.592], [1.629, 8.667, 6.517], [8.996, 5.945, 11.642], [-0.03, 6.838, 12.106], [1.186, 9.52, 9.33], [6.678, 9.015, 12.151], [1.655, 8.47, 8.143], [7.398, 9.168, 8.606], [2.838, 9.503, 13.563], [8.095, 8.811, 11.376], [4.36, 3.076, 12.639], [3.836, 0.393, 6.375], [2.869, 3.189, 7.605], [-0.064, 7.598, 14.605], [0.127, 3.354, 7.909], [3.802, 4.6, 12.571], [7.943, 5.652, 6.326], [7.91, 9.407, 5.506], [0.461, 8.637, 10.39], [6.96, 10.434, 7.686], [4.144, 9.528, 12.632], [5.672, 6.67, 7.97], [6.789, 10.482, 6.065], [5.194, 10.15, 5.825], [2.494, 10.202, 9.906], [2.732, 0.34, 14.464], [5.534, 3.272, 6.731], [0.241, 8.394, 11.991], [0.074, 8.82, 6.029], [6.182, 8.06, 8.665], [6.534, 6.389, 6.638], [7.602, 4.289, 5.454], [2.514, 9.981, 6.123], [3.943, 3.288, 6.376], [5.047, 9.94, 10.192], [9.007, 8.393, 6.232], [5.441, 9.972, 11.787], [3.984, 0.674, 7.98], [2.973, 6.073, 6.544], [8.116, 2.613, 7.357], [3.692, 1.853, 5.621], [0.874, 2.438, 10.806], [1.744, 4.462, 9.608], [9.042, 3.619, 8.205], [3.614, 4.779, 5.722], [7.008, 1.477, 5.421], [4.859, 5.36, 11.537], [8.846, 6.849, 5.679], [2.232, 4.515, 12.092], [10.085, 4.722, 11.123], [8.65, 8.45, 7.83], [5.913, 5.393, 8.938], [3.894, 0.392, 9.564], [0.184, 0.413, 9.077], [10.371, 1.819, 9.763], [5.058, 2.291, 11.415], [6.132, 4.873, 10.516], [8.361, 7.322, 10.875], [5.97, 3.247, 10.506], [7.038, 2.917, 6.191], [7.917, 9.719, 10.02], [1.665, 5.462, 7.295], [5.828, 1.024, 12.07], [-0.353, 6.452, 24.307], [8.417, 5.852, 13.178], [1.878, 4.697, 20.099], [7.287, 8.193, 22.298], [4.567, 1.198, 22.493], [0.671, 6.368, 20.26], [7.332, 2.941, 24.253], [3.103, 9.892, 20.556], [-0.358, 2.952, 24.312], [4.259, 9.88, 18.855], [1.623, 8.235, 20.222], [9.612, 6.555, 18.843], [4.43, 6.473, 18.95], [-0.36, 9.954, 24.313], [6.039, 4.692, 23.88], [6.884, 8.204, 20.304], [8.318, 9.905, 20.732], [-0.054, 1.376, 18.959], [6.919, 6.583, 15.968], [2.863, 8.041, 18.55], [7.287, 4.69, 22.295], [7.331, 9.938, 24.259], [4.566, 4.697, 22.49], [0.789, 8.203, 23.884], [9.817, 1.2, 22.496], [1.676, 1.251, 20.169], [2.037, 8.209, 22.297], [8.51, 2.943, 20.5], [5.939, 3.051, 20.281], [7.287, 1.189, 22.3], [4.566, 8.2, 22.492], [7.815, 0.83, 18.743], [4.652, 3.124, 18.534], [9.814, 8.202, 22.497], [3.451, 2.948, 22.779], [6.038, 8.193, 23.883], [5.824, 6.477, 20.5], [3.703, 5.103, 14.134], [0.787, 1.202, 23.887], [7.336, 6.437, 24.253], [8.702, 2.947, 22.782], [8.125, 8.218, 18.758], [4.89, 2.946, 24.307], [2.083, 9.954, 24.258], [5.662, 4.907, 18.581], [0.616, 3.087, 20.427], [6.994, 4.785, 20.186], [7.248, 8.303, 16.867], [9.515, 10.024, 19.093], [3.136, 4.827, 18.434], [0.145, 8.331, 18.859], [6.679, 1.127, 20.296], [2.038, 4.7, 22.294], [2.088, 6.452, 24.248], [2.085, 2.955, 24.256], [8.704, 6.446, 22.781], [0.592, 10.037, 20.525], [8.174, 8.611, 15.033], [3.184, 6.423, 20.61], [8.7, 9.949, 22.785], [6.036, 1.192, 23.884], [5.718, 9.842, 20.471], [4.894, 6.446, 24.304], [3.455, 6.449, 22.776], [8.407, 6.51, 20.635], [9.816, 4.697, 22.496], [0.356, 4.56, 18.49], [3.153, 2.937, 20.432], [0.792, 4.7, 23.882], [3.45, 9.95, 22.783], [4.889, 9.945, 24.311], [2.037, 1.206, 22.301], [9.07, 2.664, 17.394], [3.072, 8.262, 14.665], [5.052, 1.161, 18.97], [3.453, 2.987, 16.592], [4.198, 6.714, 16.749], [7.335, 1.284, 16.776], [9.933, 9.098, 15.46], [9.118, 9.925, 17.024], [2.59, 1.162, 16.293], [0.861, 2.09, 15.998], [3.259, 5.048, 16.055], [-0.086, 2.753, 13.405], [-0.163, 10.49, 14.536], [1.802, 6.402, 16.268], [8.437, 4.758, 18.787], [6.036, 2.66, 17.155], [3.7, 9.679, 16.805], [1.539, 9.06, 12.722], [9.678, 3.2, 18.986], [5.557, 8.184, 18.533], [8.68, 6.29, 15.041], [2.555, 0.847, 18.366], [8.298, 1.811, 15.022], [9.318, 7.074, 16.923], [9.889, 2.684, 15.02], [1.182, 9.049, 16.494], [6.358, 10.083, 16.626], [2.724, 8.065, 16.45]]}, "run_times": ["melt and quench of 2 cells with the learned potential PET-MAD, 64 runs (172 atoms): 2,809 to 6,011 s each on 4 vCPUs (AMD EPYC, Intel Xeon).", "r²SCAN relaxation, 128 runs (172 atoms): 131 to 934 s each on 16 vCPUs (AMD EPYC, Intel Xeon).", "HSE06 single point, 4 runs (172 atoms): 763 to 1,164 s each on 16 vCPUs (Intel Xeon)."]}